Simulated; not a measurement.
{"formula": "TaSe2", "space_group": "R3m", "property": "vacancy", "of": {"defect": "Se vacancy", "site": ["Se", "3a", 0, 0, 0.419], "charge": 0}, "method": {"name": "r²SCAN+rVV10 supercell, relaxed in a fixed cell", "program": "dft", "known_error": "In 25 pure metals the vacancy's energy was 0.3 eV from the measured one on average and up to 1.1 eV off, and five vacancies other than O's in compounds with a gap were 0.2 to 1.1 eV too low; no alloy or metallic compound was checked, and of magnetic compounds only two oxides, whose O vacancies were 0.3 and 0.9 eV too high."}, "notes": ["Those differ slightly, which adds to the error of any difference between the runs, and can by itself fail a check.", "It is in an antiferromagnetic supercell of 60 atoms that repeats every 11.9 Å.", "In the compound the chemical potential of Se is at most its element's, and wherever it is lower, the vacancy costs less by as much.", "Only the neutral defect was calculated, though in a crystal with a gap a charged one may cost less.", "An element's sites are numbered in the order in which the structure lists them.", "The values leave out spin–orbit coupling.", "The remaining notes are on the crystal's structure and ground state.", "The magnetic orders were compared without spin–orbit coupling, which is strong on Ta, and can change which is lowest.", "r²SCAN+rVV10 can choose the wrong magnetic order, or give one to a crystal that really has none."], "caution": "The crystal's structure or ground state is in some doubt; see the notes after the results.", "values": {"formation_energy_with_its_atom_put_in_its_element_eV": 2.54, "the_same_with_no_atom_moved_eV": 3.54, "element_as": "trigonal Se (space group P3_121)", "change_of_net_moment_muB": 2.0}, "structure": {"cell": {"a": 3.451, "c": 19.483}, "sites": [["Ta", "3a", 0, 0, 0], ["Se", "3a", 0, 0, 0.2479], ["Se", "3a", 0, 0, 0.419]], "relaxed_in": "r²SCAN+rVV10", "starting_structure": "a calculated one from the Materials Project"}, "ground_state": {"method": "r²SCAN+rVV10", "program": "dft", "energy_above_hull_meV_per_atom": 0, "magnetic_order": "antiferromagnetic"}, "notes_on_the_results": {"notes": ["Of the sites that DFT relaxed, the cheapest is Se2.", "Relaxing moves the nearest atoms: 3 Ta by 0.34 Å outwards on average. One further Se atom moves by 0.8 Å.", "The crystal's gap in r²SCAN+rVV10 is 0.15 eV, and the vacancy leaves 1.0 electrons in it, about 0.1 eV above the valence band.", "A learned potential (PET-OMat) gave DFT its first guesses, and found no other low minimum by pushing the atoms around this vacancy. From the undistorted crystal, DFT reached the same energy. Also relaxed: Se1, 0.01 eV higher (its largest move is Se's 0.81 Å and its highest filled level lies about 0.1 eV above the valence band); another Se2, 0.03 eV higher (its largest move is Se's 0.83 Å and its highest filled level lies about 0.1 eV above the valence band); another Se1 from a pushed guess, 0.07 eV higher (its largest move is Se's 0.88 Å, its shortest new contact is Ta–Ta at 3.05 Å and its highest filled level lies about 0.1 eV above the valence band); another Se1 from its first guess, 0.74 eV higher.", "The remaining notes are on the crystal's structure and ground state.", "In its magnetic order, a distortion shifts atoms by up to 0.01 Å, which is averaged out in the structure that is given.", "Calculated moments can open a gap as narrow as this crystal's in one that is really a metal, as r²SCAN's do in TaSe₂, though a real gap may also be wider."]}, "run_times": {"this_property": ["The learned potential PET-OMat, relaxations of a supercell with a vacancy (59 atoms, 4 defect positions): 44 s on 16 vCPUs (AMD EPYC).", "r²SCAN+rVV10 relaxation in a fixed cell, 11 runs (2×2×2 k-mesh, spin-polarised): from 67 s (59 atoms, 4 steps) to 4.1 min (59 atoms, 12 steps) on 16 vCPUs (AMD EPYC), summing to 26 min.", "r²SCAN+rVV10 single point, 25 runs (spin-polarised): from 31 s (12 atoms, 160 k-points) to 8.2 min (59 atoms, 32 k-points) on 16 vCPUs, summing to 42 min.", "r²SCAN+rVV10 single point (12 atoms, 40 k-points, spin-polarised): 14 s on 4 vCPUs (AMD EPYC).", "r²SCAN+rVV10 single point, with its SCF unconverged (59 atoms, 2×2×2 k-mesh, spin-polarised): 12 min on 16 vCPUs (AMD EPYC).", "r²SCAN+rVV10 single point (59 atoms, 2×2×2 k-mesh, spin-polarised): 16 min on 32 vCPUs (AMD EPYC).", "Together these used 30 vCPU-hours.", "Its runs, timed or not, include those on the perfect crystal, but not any shared ones behind its element's energy."]}}